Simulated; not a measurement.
{"formula": "HfPdGa", "space_group": "P-62c", "property": "phonon-limited electrical resistivity", "method": {"name": "Harmonic phonons and their coupling to the electrons by linear response in PBEsol, with spin–orbit coupling, and then the Boltzmann equation, whose result our own script scales to the converged plasma energy", "program": "dft", "known_error": "In our tests on 16 heavy metals it gave 0.6 to 1.3 times the measured resistivities, and typically 0.85 times."}, "notes": ["The mesh of phonons stands for a supercell 14 Å wide. The electrons' smearing of 0.4 eV, with which the phonons were calculated, can hide a weak charge-density wave. For the sums over the Fermi surface, the phonons and their coupling were interpolated onto a much denser mesh.", "The resistivity that is given without an axis is the inverse of the conductivity's mean over directions, the mean free path is a mean too, and the plasma energy a root mean square.", "In our tests on 19 superconductors, which were without spin–orbit coupling, λ in PBEsol missed the value inferred from experiment by a factor of 1.4 on average.", "It's in PBEsol since we don't run r²SCAN's linear response with spin–orbit coupling."], "caution": "Some of these results are doubtful; see the notes after them.", "values": {"resistivity_300K_microohm_cm": 210, "resistivity_by_axis_300K_microohm_cm": {"a": 590, "c": 94}, "resistivity_rise_300K_percent_per_K": 0.34, "resistivity_77K_microohm_cm": 44, "resistivity_of_8nm_wire_along_best_of_three_axes_300K_microohm_cm": 100, "current_weighted_mean_free_path_300K_nm": 2.0, "drude_lifetime_300K_fs": 7.3, "electronic_thermal_conductivity_by_wiedemann_franz_300K_W_per_m_K": 3.4, "plasma_energy_eV": 1.8, "plasma_energy_by_axis_eV": {"a": 0.96, "c": 2.8}, "root_mean_square_fermi_speed_1e6_m_per_s": 0.23, "states_of_both_spins_at_fermi_level_per_eV_per_atom": 0.38, "electron_phonon_coupling_lambda": 0.5, "transport_electron_phonon_coupling": 0.6, "phonon_energy_below_which_half_of_the_transport_coupling_lies_meV": 9.4, "phonon_energy_below_which_half_of_the_resistivity_at_77K_lies_meV": 6.9}, "structure": {"cell": {"a": 7.152, "c": 6.922}, "sites": [["Hf", "6h", 0.0216, 0.409, 0.25], ["Pd", "2b", 0, 0, 0.25], ["Pd", "4f", "1/3", "2/3", 0.5318], ["Ga", "6g", 0.7314, 0, 0]], "relaxed_in": "r²SCAN", "starting_structure": "a measured one from the Crystallography Open Database"}, "ground_state": {"method": "r²SCAN", "program": "dft", "energy_above_hull_meV_per_atom": 5, "magnetic_order": "none"}, "notes_on_the_results": {"notes": ["The values aren't for the structure given, but for the one to which it relaxes again in PBEsol without spin–orbit coupling, where its volume is 1.7% smaller.", "In μΩ cm, the resistivity is 1207 times the transport coupling, λ_tr, over the square of the plasma energy in eV, times 0.98 for how fully 300 K excites the phonons, and times 0.95 for the rest: the current favours the states that scatter least, and the bands change within kT of the Fermi level. The rise with temperature and the value at 77 K are by Ziman's formula, which at 77 K lay 10 to 80% above the full Boltzmann equation in our tests.", "The mean free path is so short that a real crystal's resistivity would begin to saturate, below the value given. The wire is a square one along c, the best of three directions at right angles, whose walls scatter every electron diffusely. Wires in other directions may differ: in our two tests on cubic metals, they gave up to 7% more in NiAl, and about twice as much in ReO₃.", "The mean free path isn't scaled to the converged plasma energy, and its convergence with the mesh for the Fermi surface wasn't checked. With an eighth of the points on the mesh for the Fermi surface, the resistivity comes out 13% lower, and changes by up to 15% along single directions, and the wire's differs by 14%. That is usually mostly the coarser mesh's own error, and no error bar. The full mesh's density of states is within 3% of the converged one. The phonons' own mesh wasn't refined.", "The remaining notes are on the crystal's structure and ground state.", "The crystal lies 5 meV per atom above another structure of this formula, one built by analogy with a form of HfPdGe, in space group P2_1/m."]}, "run_times": {"this_property": ["PBEsol single point, 2 runs (18 atoms): 26 s (4×4×4 k-mesh) and 65 s (7×7×7 k-mesh) on 4 vCPUs (Intel Xeon).", "PBEsol relaxation (18 atoms, 162 k-points, 6 steps): 33 s on 16 vCPUs (Intel Xeon).", "PBEsol+SOC DFPT electron–phonon coupling with its ground state, Boltzmann resistivity and Eliashberg equations (18 atoms, 4×4×4 k-mesh, 2×2×2 q-mesh, 12×12×12 fine k- and q-mesh): 2.7 h on 60 vCPUs (Intel Xeon).", "Together these used 161 vCPU-hours."]}}